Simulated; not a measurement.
{"formula": "SrS3", "space_group": "Aea2", "property": "Seebeck coefficient against doping and temperature", "of": {"carriers": "electrons"}, "method": {"name": "Boltzmann equation at a constant relaxation time, on r²SCAN's bands with spin–orbit coupling and without rVV10", "program": "The DFT code and BoltzTraP2 26.3.1", "known_error": "In our only tests with gaps over 1 eV in r²SCAN, on three oxides and TiCoSb, whose gaps reach 2.2 eV, it fell short of all 14 measured coefficients, typically by a third."}, "notes": ["BoltzTraP2 interpolated the bands from 120 k-points that symmetry leaves distinct, and misses further points near the edges by about 1 meV.", "Each mass is that of one parabolic band with as many electrons and the same conductivity or Seebeck coefficient.", "The values without an axis are for grains of all orientations side by side.", "While one sign of carrier conducts, the coefficient depends on how the relaxation time changes with energy, and not on its length. The second set of values has scattering in proportion to the density of states, which in doped crystals missed measurements by more, nearly always falling short, and sometimes had the wrong sign.", "The highest power factor is sought among the dopings of 10¹⁷ to 10²¹ per cm³ that give the coefficient the carriers' own sign, and leave the Fermi level within 0.5 eV of the gap.", "Doping only moves the Fermi level in the static crystal's bands, which is crude at 10²¹ per cm³. Phonon drag and polarons are left out, and whether the crystal can be so doped or so heated isn't calculated.", "The remaining notes are on the crystal's structure and ground state.", "A real form can lie above another if it is made at high pressure or temperature. DFT can also misrank two forms, as r²SCAN puts rutile above anatase, and hcp Co above bcc.", "The gap in r²SCAN+rVV10 is typically 20 to 30% too narrow, by our tests."], "caution": "Some of these results are doubtful; see the notes after them.", "values": {"net_doping_per_cm3": [1e+18, 1e+19, 1e+20, 1e+21], "seebeck_coefficient_microvolt_per_K": {"300 K": [-570, -375, -198, -68], "600 K": [-682, -484, -291, -120], "900 K": [-728, -538, -342, -158]}, "seebeck_coefficient_with_scattering_by_density_of_states_microvolt_per_K": {"300 K": [-458, -266, -112, -38], "600 K": [-592, -395, -209, -71], "900 K": [-622, -463, -270, -101]}, "seebeck_coefficient_by_axis_microvolt_per_K": {"a": {"300 K": [-527, -332, -155, -25], "600 K": [-629, -431, -239, -90], "900 K": [-662, -508, -315, -161]}, "b": {"300 K": [-592, -396, -210, -69], "600 K": [-690, -492, -297, -122], "900 K": [-734, -543, -346, -159]}, "c": {"300 K": [-563, -369, -198, -71], "600 K": [-684, -486, -294, -122], "900 K": [-732, -539, -342, -156]}}, "conductivity_over_relaxation_time_1e18_per_ohm_m_s": {"300 K": [0.026, 0.26, 2.5, 19], "600 K": [0.021, 0.21, 2.1, 18], "900 K": [0.018, 0.18, 1.8, 16]}, "conductivity_over_relaxation_time_by_axis_1e18_per_ohm_m_s": {"a": {"300 K": [0.01, 0.099, 0.81, 3.1], "600 K": [0.0055, 0.055, 0.5, 2.8], "900 K": [0.0039, 0.038, 0.36, 2.6]}, "b": {"300 K": [0.031, 0.31, 3.1, 27], "600 K": [0.028, 0.28, 2.8, 25], "900 K": [0.025, 0.24, 2.4, 22]}, "c": {"300 K": [0.038, 0.37, 3.4, 28], "600 K": [0.031, 0.31, 3.0, 26], "900 K": [0.026, 0.26, 2.6, 23]}}, "undoped_seebeck_coefficient_microvolt_per_K": {"900 K": 195}, "undoped_seebeck_coefficient_with_scattering_by_density_of_states_microvolt_per_K": {"900 K": 622}, "undoped_seebeck_coefficient_by_axis_microvolt_per_K": {"a": {"900 K": 679}, "b": {"900 K": 93}, "c": {"900 K": -52}}, "undoped_conductivity_over_relaxation_time_1e18_per_ohm_m_s": {"900 K": 0.0026}, "undoped_conductivity_over_relaxation_time_by_axis_1e18_per_ohm_m_s": {"a": {"900 K": 0.0021}, "b": {"900 K": 0.0031}, "c": {"900 K": 0.0027}}, "undoped_carriers_of_each_sign_per_cm3": {"900 K": 5.2e+16}, "fermi_level_above_the_conduction_band_bottom_eV": {"300 K": [-0.1, -0.04, 0.03, 0.16], "600 K": [-0.27, -0.15, -0.02, 0.14], "900 K": [-0.47, -0.29, -0.11, 0.11]}, "conductivity_mass_in_electron_masses": {"300 K": [1.1, 1.1, 1.1, 1.4], "600 K": [1.3, 1.3, 1.3, 1.6], "900 K": [1.6, 1.6, 1.6, 1.8]}, "seebeck_mass_in_electron_masses": {"300 K": [1.8, 1.8, 2.0, 2.3], "600 K": [2.2, 2.2, 2.2, 2.3], "900 K": [2.2, 2.2, 2.2, 2.2]}, "highest_power_factor_over_relaxation_time_1e10_W_per_m_K2_s": {"300 K": 12, "600 K": 27, "900 K": 39}, "doping_at_that_power_factor_per_cm3": {"300 K": 3e+20, "600 K": 6e+20, "900 K": 9e+20}, "seebeck_coefficient_at_that_power_factor_microvolt_per_K": {"300 K": -122, "600 K": -156, "900 K": -169}, "gap_of_these_bands_eV": 1.28}, "structure": {"cell": {"a": 6.825, "b": 8.121, "c": 7.088}, "sites": [["Sr", "4a", 0, 0, 0], ["S", "4a", 0, 0, 0.4635], ["S", "8b", 0.1394, 0.1673, 0.6405]], "relaxed_in": "r²SCAN+rVV10", "starting_structure": "a calculated one from the Materials Project"}, "ground_state": {"method": "r²SCAN+rVV10", "program": "dft", "energy_above_hull_meV_per_atom": 22, "magnetic_order": "none"}, "notes_on_the_results": {"notes": ["The bands have a gap of 1.28 eV, against a gap of 1.28 eV without spin–orbit coupling.", "Within 0.3 eV of their bottom, the conduction bands have minima at the zone-boundary point k = (0, 1, 0) (one valley) and at the zone-boundary point k = (0, 1, 0) (one valley, 0.03 eV higher). Here k is in the reciprocal axes of the conventional cell. Valleys with a barrier of under 15 meV between them count as one.", "At 900 K and light doping, the undoped crystal's own electrons and holes shrink the second set's values, which then hang on the gap.", "The undoped values hang on the gap, and the coefficient above all on the assumption that electrons and holes have the same relaxation time. At 900 K they hold only for a perfect crystal, since a real one's defects can outnumber so few carriers. At 300 and 600 K the gap is too wide for the sums to give them.", "The remaining notes are on the crystal's structure and ground state.", "Another structure of this formula, one built by analogy with a form of BaS₃, in space group P-42_1m, lies 10 meV per atom below the crystal."]}, "run_times": {"this_property": ["r²SCAN single point, 2 runs (8 atoms): 5 s (60 k-points) and 8 s (192 k-points) on 4 vCPUs.", "r²SCAN single point with band energies (8 atoms, 60 k-points, bands at 79 k-points): 7 s on 16 vCPUs (Intel Xeon).", "r²SCAN single point with band energies (8 atoms, 60 k-points, bands at 15 k-points): 7 s on 4 vCPUs (AMD EPYC 9R45).", "r²SCAN+SOC single point with band energies, 3 runs (8 atoms, 60 k-points): from 10 s (bands at 29 k-points) to 14 s (bands at 73 k-points) on 16 vCPUs (AMD EPYC), summing to 37 s.", "BoltzTraP2, band interpolation and Boltzmann transport (8 atoms, 12 bands, 120 irreducible k-points): 7 s on 4 vCPUs (AMD EPYC).", "BoltzTraP2, band interpolation and search for valleys (8 atoms, 12 bands, 120 irreducible k-points): 4 s on 4 vCPUs (AMD EPYC).", "Together these used 14 vCPU-minutes."]}}